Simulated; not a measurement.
{"series": "Ions by the loss of NMe2 from GeHₙ(NMe2)2, in the gas", "what_changes": "the number of H ligands, n", "about": "These values are gathered from the members' own records, and the series may have further members that aren't given here. A pair of members is compared in the methods that have both. The methods disagree on it if two put it in opposite orders, each by more than any stated margin, and it's otherwise too close to tell if one is within that margin. Signs are counted likewise. A percentage is null where the mean size is within the margin. Agreement between methods doesn't show that they're right.", "quantities": [{"quantity": "the threshold at 0 K of dissociative attachment, with the electron on what is lost, in eV", "methods_and_checks": ["A threshold is the least energy that an electron has to bring for the parts at rest, with no barrier or resonance calculated, and a negative one means that the step gives out energy. Single points in PySCF, in a triple-zeta basis with diffuse functions (quadruple zeta for CCSD(T)), on ωB97X-D3(BJ) structures, with a shared spin–orbit shift and, unless the value is vertical, zero-point energy. A member may never have been made. Each ion has the lowest form that any start reached. Other isomers weren't searched for, and may lie lower. Thresholds of attachment aren't checked against measurements."], "members": [{"member": "e⁻ + Ge(NMe2)2 → Ge(NMe2) + NMe2⁻", "ωB97M-V": 2.41, "PBE0-D3(BJ)": 2.37, "r²SCAN-D4": 2.28, "B2GP-PLYP-D3(BJ)": 2.47, "CCSD(T)": 2.46}, {"member": "e⁻ + GeH(NMe2)2 → GeH(NMe2) + NMe2⁻", "ωB97M-V": 0.73, "PBE0-D3(BJ)": 0.88, "r²SCAN-D4": 0.86, "B2GP-PLYP-D3(BJ)": 0.83, "CCSD(T)": 0.77}, {"member": "e⁻ + GeH2(NMe2)2 → GeH2(NMe2) + NMe2⁻", "ωB97M-V": 2.5, "PBE0-D3(BJ)": 2.42, "r²SCAN-D4": 2.24, "B2GP-PLYP-D3(BJ)": 2.57, "CCSD(T)": 2.59}], "agreement": {"margin": 0.05, "all methods": {"on_each_member's_sign": {"agree": 3, "disagree": 0}, "on_each_pair's_order": {"agree": 2, "disagree": 0, "too_close_to_tell": 1}}, "PBE0-D3(BJ) against ωB97M-V": {"on_each_member's_sign": {"agree": 3, "disagree": 0}, "on_each_pair's_order": {"agree": 2, "disagree": 0, "too_close_to_tell": 1}, "mean_difference": 0.01, "mean_absolute_difference_as_percent_of_the_mean_size": 4.8, "mean_absolute_difference_in_changes_between_members_as_percent_of_their_mean_size": 13.0}, "r²SCAN-D4 against ωB97M-V": {"on_each_member's_sign": {"agree": 3, "disagree": 0}, "on_each_pair's_order": {"agree": 2, "disagree": 0, "too_close_to_tell": 1}, "mean_difference": -0.0867, "mean_absolute_difference_as_percent_of_the_mean_size": 9.2, "mean_absolute_difference_in_changes_between_members_as_percent_of_their_mean_size": 22.0}, "B2GP-PLYP-D3(BJ) against ωB97M-V": {"on_each_member's_sign": {"agree": 3, "disagree": 0}, "on_each_pair's_order": {"agree": 3, "disagree": 0}, "mean_difference": 0.0767, "mean_absolute_difference_as_percent_of_the_mean_size": 4.1, "mean_absolute_difference_in_changes_between_members_as_percent_of_their_mean_size": 2.3}, "CCSD(T) against ωB97M-V": {"on_each_member's_sign": {"agree": 3, "disagree": 0}, "on_each_pair's_order": {"agree": 3, "disagree": 0}, "mean_difference": 0.06, "mean_absolute_difference_as_percent_of_the_mean_size": 3.2, "mean_absolute_difference_in_changes_between_members_as_percent_of_their_mean_size": 2.8}}}, {"quantity": "the threshold at 0 K of dissociative ionisation, in eV", "methods_and_checks": ["A threshold is the least energy that an electron has to bring for the parts at rest, with no barrier or resonance calculated, and a negative one means that the step gives out energy. Single points in PySCF, in a triple-zeta basis with diffuse functions (quadruple zeta for CCSD(T)), on ωB97X-D3(BJ) structures, with a shared spin–orbit shift and, unless the value is vertical, zero-point energy. A member may never have been made. Each ion has the lowest form that any start reached. Other isomers weren't searched for, and may lie lower. The check that follows covers only the members that are marked as within it. On 16 measured thresholds of dissociative ionisation (of halomethanes, three hydrides and three carbonyls), ωB97M-V is off by a mean of 0.25 eV (2.1%), which passes the limit of 3% that was set beforehand, as do its trends."], "members": [{"member": "e⁻ + Ge(NMe2)2 → Ge(NMe2)⁺ + NMe2 + 2 e⁻", "ωB97M-V": 9.27, "PBE0-D3(BJ)": 9.27, "r²SCAN-D4": 9.26, "B2GP-PLYP-D3(BJ)": 9.32, "CCSD(T)": 9.41}, {"member": "e⁻ + GeH(NMe2)2 → GeH(NMe2)⁺ + NMe2 + 2 e⁻", "ωB97M-V": 9.53, "PBE0-D3(BJ)": 9.5, "r²SCAN-D4": 9.44, "B2GP-PLYP-D3(BJ)": 9.53, "CCSD(T)": 9.62}, {"member": "e⁻ + GeH2(NMe2)2 → GeH2(NMe2)⁺ + NMe2 + 2 e⁻", "ωB97M-V": 9.42, "PBE0-D3(BJ)": 9.32, "r²SCAN-D4": 9.21, "B2GP-PLYP-D3(BJ)": 9.39, "CCSD(T)": 9.48}], "agreement": {"margin": 0.05, "all methods": {"on_each_member's_sign": {"agree": 3, "disagree": 0}, "on_each_pair's_order": {"agree": 2, "disagree": 0, "too_close_to_tell": 1}}, "PBE0-D3(BJ) against ωB97M-V": {"on_each_member's_sign": {"agree": 3, "disagree": 0}, "on_each_pair's_order": {"agree": 2, "disagree": 0, "too_close_to_tell": 1}, "mean_difference": -0.0433, "mean_absolute_difference_as_percent_of_the_mean_size": 0.5, "mean_absolute_difference_in_changes_between_members_as_percent_of_their_mean_size": 38.5}, "r²SCAN-D4 against ωB97M-V": {"on_each_member's_sign": {"agree": 3, "disagree": 0}, "on_each_pair's_order": {"agree": 2, "disagree": 0, "too_close_to_tell": 1}, "mean_difference": -0.103, "mean_absolute_difference_as_percent_of_the_mean_size": 1.1, "mean_absolute_difference_in_changes_between_members_as_percent_of_their_mean_size": 76.9}, "B2GP-PLYP-D3(BJ) against ωB97M-V": {"on_each_member's_sign": {"agree": 3, "disagree": 0}, "on_each_pair's_order": {"agree": 3, "disagree": 0}, "mean_difference": 0.00667, "mean_absolute_difference_as_percent_of_the_mean_size": 0.3, "mean_absolute_difference_in_changes_between_members_as_percent_of_their_mean_size": 30.8}, "CCSD(T) against ωB97M-V": {"on_each_member's_sign": {"agree": 3, "disagree": 0}, "on_each_pair's_order": {"agree": 3, "disagree": 0}, "mean_difference": 0.0967, "mean_absolute_difference_as_percent_of_the_mean_size": 1.0, "mean_absolute_difference_in_changes_between_members_as_percent_of_their_mean_size": 30.8}}}, {"quantity": "the threshold at 0 K of dissociative attachment, with the electron on what remains, in eV", "methods_and_checks": ["A threshold is the least energy that an electron has to bring for the parts at rest, with no barrier or resonance calculated, and a negative one means that the step gives out energy. Single points in PySCF, in a triple-zeta basis with diffuse functions (quadruple zeta for CCSD(T)), on ωB97X-D3(BJ) structures, with a shared spin–orbit shift and, unless the value is vertical, zero-point energy. A member may never have been made. Each ion has the lowest form that any start reached. Other isomers weren't searched for, and may lie lower. Thresholds of attachment aren't checked against measurements."], "members": [{"member": "e⁻ + Ge(NMe2)2 → Ge(NMe2)⁻ + NMe2", "note": "The singlet of Ge(NMe2)⁻ lies too close to its triplet to be sure of its spin.", "ωB97M-V": 2.61, "PBE0-D3(BJ)": 2.38, "r²SCAN-D4": 2.24, "B2GP-PLYP-D3(BJ)": 2.68, "CCSD(T)": 2.65}, {"member": "e⁻ + GeH(NMe2)2 → GeH(NMe2)⁻ + NMe2", "ωB97M-V": 0.97, "PBE0-D3(BJ)": 0.95, "r²SCAN-D4": 0.86, "B2GP-PLYP-D3(BJ)": 1.1, "CCSD(T)": 1.05}, {"member": "e⁻ + GeH2(NMe2)2 → GeH2(NMe2)⁻ + NMe2", "ωB97M-V": 1.41, "PBE0-D3(BJ)": 1.39, "r²SCAN-D4": 1.21, "B2GP-PLYP-D3(BJ)": 1.59, "CCSD(T)": 1.56}], "agreement": {"margin": 0.05, "all methods": {"on_each_member's_sign": {"agree": 3, "disagree": 0}, "on_each_pair's_order": {"agree": 3, "disagree": 0}}, "PBE0-D3(BJ) against ωB97M-V": {"on_each_member's_sign": {"agree": 3, "disagree": 0}, "on_each_pair's_order": {"agree": 3, "disagree": 0}, "mean_difference": -0.09, "mean_absolute_difference_as_percent_of_the_mean_size": 5.4, "mean_absolute_difference_in_changes_between_members_as_percent_of_their_mean_size": 12.8}, "r²SCAN-D4 against ωB97M-V": {"on_each_member's_sign": {"agree": 3, "disagree": 0}, "on_each_pair's_order": {"agree": 3, "disagree": 0}, "mean_difference": -0.227, "mean_absolute_difference_as_percent_of_the_mean_size": 13.6, "mean_absolute_difference_in_changes_between_members_as_percent_of_their_mean_size": 15.9}, "B2GP-PLYP-D3(BJ) against ωB97M-V": {"on_each_member's_sign": {"agree": 3, "disagree": 0}, "on_each_pair's_order": {"agree": 3, "disagree": 0}, "mean_difference": 0.127, "mean_absolute_difference_as_percent_of_the_mean_size": 7.6, "mean_absolute_difference_in_changes_between_members_as_percent_of_their_mean_size": 6.7}, "CCSD(T) against ωB97M-V": {"on_each_member's_sign": {"agree": 3, "disagree": 0}, "on_each_pair's_order": {"agree": 3, "disagree": 0}, "mean_difference": 0.09, "mean_absolute_difference_as_percent_of_the_mean_size": 5.4, "mean_absolute_difference_in_changes_between_members_as_percent_of_their_mean_size": 6.7}}}]}